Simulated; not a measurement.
{"formula": "Bi3GeS6", "space_group": "Cmc2_1", "property": "relaxed structure and formation energy", "method": {"name": "r²SCAN+rVV10", "program": "dft", "known_error": "On compounds with a large volume per atom in our tests, it missed measured formation enthalpies by 0.06 eV per atom and volumes by 1.7% on average. Its competing phases and elements may have used any of our builds. Put on one zero, their energies agreed within 0.13 meV per atom in nine of ten, but about one magnetic run in fifty ended in another state."}, "notes": ["A learned potential took the relaxation's first steps, and DFT finished it. No distortion of lower symmetry was looked for, except any that an order of spins or orbitals brings, so the crystal may be unstable against one.", "The values with spin–orbit coupling rest on a further run, with no atom moved. All the others leave it out. In our tests on four compounds of Pb, formation energies lay 0.12 eV per atom below measured enthalpies on average without the coupling, and 0.03 below with it.", "The hull is built from a list of measured and predicted phases of these elements, in the same method. Most of those were relaxed by a learned potential and then loosely by DFT, which in a few left the potential's cell as it was.", "Without spin–orbit coupling, which lowers free atoms of Tl, Pb, Bi and Po, the cohesive energy is too high.", "The states at the Fermi level are averaged over about 0.1 eV.", "A label such as Bi1 counts that element's sites, in the structure's order.", "Our list of phases has no other structure of this formula, so none was compared."], "values": {"formation_energy_eV_per_atom": -0.33, "energy_above_hull_meV_per_atom": 100, "cohesive_energy_eV_per_atom": 3.35, "band_gap_eV": 0.0, "states_at_fermi_level_per_eV_per_atom": 0.42, "unenhanced_sommerfeld_coefficient_mJ_per_K2_per_mol_of_atoms": 0.98, "density_g_per_cm3": 5.92, "volume_Å3_per_atom": 25.02, "magnetic_order": "none", "formation_energy_with_spin_orbit_eV_per_atom": -0.277, "band_gap_with_spin_orbit_eV": 0.0, "states_at_fermi_level_with_spin_orbit_per_eV_per_atom": 0.27, "dimensions_of_bonding": 3, "is_polar": true, "nearest_neighbours_Å": {"Ge–S": 2.21, "Bi–S": 2.72}, "neighbours": {"Bi1": "7 S at 2.80 to 3.15 Å", "Bi2": "7 S at 2.72 to 3.19 Å", "Ge": "4 S (1 at 2.21, 1 at 2.25 and 2 at 2.27 Å) [GeS₄ tetrahedron, angles 102 to 118°]", "S1 and S4": "1 Ge at 2.21 to 2.27 Å and 3 Bi at 2.78 to 3.15 Å", "S2": "1 Ge at 2.25 Å and 4 Bi (2 at 3.06 and 2 at 3.19 Å)", "S3": "4 Bi at 2.72 to 2.83 Å"}, "shortest_distances_of_other_pairs_Å": {"Bi–Ge": 3.72}, "lowest_mixture_of_other_formulas": [{"formula": "Bi2S3", "space_group": "Pnma", "share_of_atoms": 0.75, "formation_energy_eV_per_atom": -0.454, "structure_is_from": "the Materials Project"}, {"formula": "GeS2", "space_group": "I-42d", "share_of_atoms": 0.225, "formation_energy_eV_per_atom": -0.399, "structure_is_from": "the Materials Project"}, {"formula": "Ge", "share_of_atoms": 0.025}], "energy_above_that_mixture_meV_per_atom": 100}, "structure": {"cell": {"a": 11.039, "b": 13.769, "c": 6.585}, "sites": [["Bi", "4a", 0, 0.0979, 0], ["Bi", "8b", 0.1899, 0.4015, 0.0933], ["Ge", "4a", 0, 0.3005, 0.626], ["S", "4a", 0, 0.279, 0.2929], ["S", "4a", 0, 0.4538, 0.7447], ["S", "8b", 0.1603, 0.0275, 0.3008], ["S", "8b", 0.1632, 0.2348, 0.7847]], "relaxed_in": "r²SCAN+rVV10", "before_relaxation": {"source": "a calculated one from the Alexandria database", "space_group": "Cmc2_1", "cell": {"a": 11.094, "b": 14.003, "c": 6.683}, "sites": [["Bi", "4a", 0, 0.1003, 0], ["Bi", "8b", 0.1898, 0.4006, 0.0781], ["Ge", "4a", 0, 0.3011, 0.6193], ["S", "4a", 0, 0.2823, 0.2849], ["S", "4a", 0, 0.4533, 0.7407], ["S", "8b", 0.1597, 0.0231, 0.2933], ["S", "8b", 0.1628, 0.234, 0.7775]]}}, "notes_on_the_results": {"notes": ["Through its 7 S, Bi1 shares edges with 8 Bi and 1 Ge, and corners with 2 Bi and 1 Ge. Through its 7 S, Bi2 shares a face with 1 Bi, edges with 5 Bi and 1 Ge, and corners with 5 Bi and 3 Ge. Through its 4 S, Ge shares edges with 3 Bi, and corners with 7 Bi.", "The formation energy is relative to rhombohedral Bi, diamond Ge and orthorhombic S₈.", "No lower state came from starting with parallel or opposed spins."]}, "run_times": {"relaxation_and_ground_state": ["The learned potential PET-MAD, first guess at the structure, which DFT may not use (20 atoms): 12 s on 4 vCPUs (Intel Xeon).", "r²SCAN+rVV10 single point (20 atoms, 16 k-points, spin-polarised): 22 s on 4 vCPUs (AMD EPYC).", "r²SCAN+rVV10 single point, 9 runs (20 atoms, 64 k-points, light settings): from 8 s to 29 s (spin-polarised) on 16 vCPUs (AMD EPYC), summing to 2.6 min.", "r²SCAN+rVV10 relaxation, 3 runs (20 atoms): from 20 s (192 k-points, 2 steps) to 46 s (90 k-points, 10 steps) on 16 vCPUs (AMD EPYC), summing to 90 s.", "r²SCAN+rVV10 single point with band energies (20 atoms, 90 k-points, bands at 102 k-points): 25 s on 16 vCPUs (AMD EPYC).", "r²SCAN+rVV10 single point with density of states (20 atoms, 54 k-points, 432-point k-mesh for the density of states): 25 s on 16 vCPUs (AMD EPYC).", "r²SCAN+rVV10+SOC single point with density of states (20 atoms, 54 k-points, 432-point k-mesh for the density of states): 93 s on 16 vCPUs (AMD EPYC).", "Together these used 1.8 vCPU-hours."]}}